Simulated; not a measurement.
{"formula": "BaCa5Zn6", "space_group": "Cmmm", "property": "orbital make-up of the electronic states", "method": {"name": "r²SCAN, with Löwdin's projections of the states", "program": "our DFT code", "known_error": "In our tests on 61 crystals, our DFT code and VASP agreed within 0.05 eV on a centre and 1 point on a share nine times in ten, but another choice of orbitals often changes a share by 10 to 60% of itself, and typically moves a centre by 0.1 eV, or by 0.3 for an early metal's d and 0.7 for a metal's p."}, "notes": ["Our DFT code projects the states on free atoms' orbitals, made orthogonal by Löwdin's method, and our own script averages over energy, so counts and shares are approximate.", "A shell's centre is the mean energy of the middle 80% of its filled states, over all its element's atoms, and its marks are the means around their 10% and 90% points. Its count includes its share of the bonds, so a formally empty shell has one too.", "In our tests against measurement (in arXiv:1505.05245 and arXiv:2007.11150), r²SCAN put the d states of Zn and Cd 1.6 to 3.2 eV too high.", "Energies are from the Fermi level, and states are counted down to −17 eV. A shell may have gaps between its marks, so its centre is a mean and needn't be a level. Weight in a distant band can pull a mark far out, and the centre too.", "Densities of states are of both spins, and are converged to about 5%, except beside narrow peaks and in dips. Those at the Fermi level are averaged over about 0.1 eV, so beside a steep edge they take in its tail.", "The empty d shells of Ba and Ca are projected on for the shares, and not for the counts.", "The d shells of Ba and Ca are wide enough to take in part of the neighbours' states, so their weight at the Fermi level can be too high.", "These states are calculated without spin–orbit coupling, which would split Ba 5p."], "caution": "Some of these results are doubtful; see the notes after them.", "values": {"filled_shells": {"Ba 5p": {"electrons_per_atom": 6.0, "centre_eV": -13.67, "lower_mark_eV": -13.7, "upper_mark_eV": -13.6}, "Zn 3d": {"electrons_per_atom": 10.0, "centre_eV": -7.19, "lower_mark_eV": -7.3, "upper_mark_eV": -7.1}}, "states_at_the_fermi_level_per_eV_per_atom": 0.69, "mean_states_per_eV_per_atom_in_ranges_from_the_fermi_level": {"−1.5 to 0 eV": 0.58, "−0.3 to 0 eV": 0.72, "0 to 0.3 eV": 0.62, "0 to 1.5 eV": 0.54}, "shares_at_the_fermi_level_percent": {"Ca 3d": 40, "Ba 5d": 13, "the rest": 47}, "states_at_the_fermi_level_per_eV_per_atom_of_its_element": {"Ba 5d": 1.08, "Ca 3d": 0.66, "Zn 3d": 0.005}}, "structure": {"cell": {"a": 5.291, "b": 15.889, "c": 7.407}, "sites": [["Ba", "2a", 0, 0, 0], ["Ca", "2d", 0, 0, 0.5], ["Ca", "4i", 0, 0.3312, 0], ["Ca", "4j", 0, 0.3361, 0.5], ["Zn", "4l", 0, 0.5, 0.2703], ["Zn", "8n", 0, 0.1734, 0.2632]], "relaxed_in": "r²SCAN", "starting_structure": "a calculated one from the Alexandria database"}, "ground_state": {"method": "r²SCAN", "program": "our DFT code", "energy_above_hull_meV_per_atom": 57, "magnetic_order": "none"}, "notes_on_the_results": {"notes": ["Within 1.5 eV of the Fermi level the density of states, per eV and atom and averaged over about 0.1 eV, is highest (0.82) at −0.60 eV. Within 1.5 eV of the Fermi level it is lowest (0.23) at the lower end of that range.", "The rest of the states lies in shells that aren't named, such as most elements' outer s, or in no orbital, as between the atoms. At the Fermi level it is so large that the named shells are a poor description. Most metals' empty p shells aren't projected on, so their neighbours' counts and shares take in part of that weight."]}, "run_times": {"this_property": ["Our DFT code, r²SCAN single point with density of states, 2 runs (12 atoms, 245 k-points, 1,521-point k-mesh for the density of states): 41 to 43 s each on 16 vCPUs (AMD EPYC).", "Of these, the runs added for the analysis of the shells (methods run: r²SCAN) used 11 vCPU-minutes.", "Of these, the runs added for the analysis of the Fermi level (methods run: r²SCAN) used 11 vCPU-minutes.", "A calculation may also rest on runs that weren't added for it."]}}